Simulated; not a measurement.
{"formula": "AgCu2F6", "space_group": "C2/m", "property": "magnetic ground state among collinear orders", "method": {"name": "r²SCAN+U (U = 3 eV on Cu)", "program": "dft", "known_error": "It can choose the wrong order, or give one to a crystal that really has none, and on three antiferromagnets of divalent Cu in our tests, r²SCAN with a U made the strongest coupling 1.3 to 1.9 times the measured one. Its competing phases and elements may have used one too. Put on one zero, their energies agreed within 0.13 meV per atom in nine of ten, but about one magnetic run in fifty ended in another state."}, "notes": ["The moments are spins alone, and a site's is that within a sphere whose radius is about 0.4 of its atom's shortest bond.", "A label such as F1 counts that element's sites, in the structure's order.", "Where Cu is beyond divalent, the gap and the moments can be false: r²SCAN with a U gave both to LaCuO₃, whose films are paramagnetic metals (Wang et al., arXiv:2504.07369, 2025).", "With a U, an order of the d orbitals can distort a crystal far more than it really does."], "caution": "Some of these results are doubtful; see the notes after them.", "structure": {"cell": {"a": 5.717, "b": 8.528, "c": 4.704, "beta": 90.84}, "sites": [["Ag", "2a", 0, 0, 0], ["Cu", "4h", 0, 0.3312, 0.5], ["F", "4i", 0.3774, 0, 0.7222], ["F", "8j", 0.1446, 0.1755, 0.2693]], "relaxed_in": "r²SCAN+U (U = 3 eV on Cu)", "starting_structure": "a calculated one from the Alexandria database"}, "values": {"magnetic_order": "antiferromagnetic", "kind_of_order_is_decided_in_this_method": true, "net_moment_μB_per_formula_unit": 0.0, "site_moments_μB": {"Ag": [0.56, -0.56], "Cu": [0.79, -0.79], "F1": [0.1, -0.1], "F2": [0.04, -0.04]}, "list_of_orders": [{"order": "the ground state's order (spins opposed in none of the Cu–Cu pairs at 2.89 Å, all at 3.18 Å and all of the Ag–Cu pairs at 3.65 Å)", "energy_meV_per_magnetic_atom": -18.9}, {"order": "spins opposed in all of the Cu–Cu pairs at 2.89 Å, half at 3.18 Å and all of the Ag–Cu pairs at 3.65 Å", "energy_meV_per_magnetic_atom": -13.1}, {"order": "spins opposed in none of the Cu–Cu pairs at 2.89 Å, half at 3.18 Å and half of the Ag–Cu pairs at 3.65 Å", "energy_meV_per_magnetic_atom": -8.6}, {"order": "Ag opposed to Cu (spins opposed in none of the Cu–Cu pairs at 2.89 Å, none at 3.18 Å and all of the Ag–Cu pairs at 3.65 Å)", "energy_meV_per_magnetic_atom": -8.4}, {"order": "parallel spins", "energy_meV_per_magnetic_atom": 0}]}, "ground_state": {"method": "r²SCAN+U", "program": "dft", "energy_above_hull_meV_per_atom": 21}, "notes_on_the_results": {"notes": ["By their coarse meshes of k-points, the list's energies can be several meV off.", "The crystal's relaxation began in space group P-31m with 9 atoms in the primitive cell, and didn't keep that symmetry.", "Spins are parallel out to 2.88 Å, and opposed in all of the Cu–Cu pairs at 3.18 Å and in all of the Ag–Cu pairs at 3.68 Å. The spins form alternating (1 0 −1) layers, 1.8 Å apart.", "This is the lowest state found from 19 collinear starts. The list's distances and energies, per Ag or Cu atom, are from rougher runs with fewer k-points, on the structure relaxed from parallel spins. With the two compared states relaxed and with the full k-points, this state lies 22 meV per Ag or Cu atom below parallel spins. The list leaves out further states, from −7.0 up.", "The electrons with a U may settle in several states, and this is the lowest that a search found in this cell. The orbitals with a U have less symmetry than the starting structure, and the atoms were free to follow. A run that starts from free atoms' orbitals, with high parallel spins, ends instead in a metal. That lies 38 meV per atom above the lowest state that a search of the orbitals finds, with both on a starting guess that a learned potential had relaxed and DFT hadn't.", "The crystal has moments on Ag, which has no U, and in our tests on such compounds the gap in r²SCAN+U was typically a third of HSE06's."]}}